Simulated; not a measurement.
{"step": "NHN* → NH* + N*", "face": "Ir(111)", "about": "Part of a network of reactions for the thermal atomic layer deposition of Ir on itself. The slab was cut from the crystal at rev-vdW-DF2's lattice (a = 3.859 Å), and is 11.1 Å thick, with its lowest 67% of atoms held. In rev-vdW-DF2's tests of this slab with Cl, CO and an adatom, a finer k-mesh than the energies' moved an energy of adsorption by up to 0.02 eV (1.0%), a wider cell (where the site was the same) by 0.05 eV (2.3%), and more held layers by 0.06 eV (2.9%), where the percentages are of those energies' mean size.", "method": "Plane-wave PAW DFT in our DFT code. rev-vdW-DF2 made the structures and vibrations, from starts that learned potentials proposed, and r²SCAN+rVV10, optB88-vdW and RPBE are single points on those structures. optB88-vdW is close kin to rev-vdW-DF2, so their agreement shows little, and RPBE has no dispersion, so it binds large fragments too weakly. A star marks what is adsorbed. Each fragment is alone in its cell on a clean face, where a film that grows is crowded and rough. Energies are electronic, with no zero-point energy unless they say so. The slab is Ir96, with its lowest 64 atoms held, in a cell of 1.03 nm² by 27.5 Å, with a dipole correction. Its k-mesh is 2×2 shifted for structures and 3×3 shifted for energies, which are extrapolated from a Gaussian smearing of 0.2 eV. Each energy had a search for lower electronic states. rev-vdW-DF2's also tested for a magnet, and the other methods have spin only where it found one. Wavenumbers are with the slab held still, so by the reduced mass the stretch of a bond to one of its atoms is too low, by up to about half where that atom is much the lighter. Reactants and products are each at their lowest found, and apart, from runs that aren't among those timed here. Atoms count as bonded within 1.22 times the sum of their covalent radii plus 0.1 Å, and hollows of different stacking aren't told apart.", "search": "The learned potential PET-MAD began 18 scans and 40 guesses with the bonds half made, and refined the lowest, which it also tried at 24 other places. Another learned potential climbed from 32 copies of the lowest tops. DFT tried 4 of the lowest paths, and a lower one may exist. Moves between sites and conformers are taken to be faster than the step. One calculator jumped between all these structures, which is the likely cause of any warning on its trajectory's energy.", "known_errors": ["Against 15 barriers of small molecules on Ru, Rh, Ir and NiAl, derived from measurements (three are those of functionals that match molecular beams, one of them RPBE), the mean absolute error was 0.41 eV (46% of the mean size) in rev-vdW-DF2, 0.50 (55%) in r²SCAN+rVV10, 0.35 (39%) in optB88-vdW and 0.16 (18%) in RPBE. On average rev-vdW-DF2 put the 7 from the gas 0.56 eV (77%) too low, the 5 splittings on the surface 0.29 eV (31%) too low and the 3 recombinations 0.28 eV (22%) too high. In rev-vdW-DF2, 29 differences between them of over 0.2 eV (0.87 on average) were 58% off, and 86% had the right sign. So rev-vdW-DF2 missed our pass mark (0.2 eV and 25%, with differences under 50% off and 85% right in sign). RPBE met it. Trends between faces are barely tested. No measured case had a halogen, a precursor or a large ligand, or was on Mo or a silicide.", "A random 162 steps were searched again on PET-MAD alone, about three times as hard and from another seed. In rev-vdW-DF2 its top was over 0.1 eV lower (about 14% of a typical barrier) in 24, and that much higher in 11. Only 10 of the lower ones were converged saddles that lead to the products, and those were at most 0.5 eV lower.", "As a test of the program alone, VASP made r²SCAN+rVV10 single points on the same structures for 1099 steps of smaller fragments without spin. Its barriers differed from our DFT code's by a mean 0.004 eV (0.6% of their mean size), and by at most 0.03."], "outcome": "The top is a saddle that was converged on DFT's forces, with a negative curvature along its mode. DFT relaxations from its two sides gave the structures before and after it. Those could stop at 0.05 eV/Å, so either may be a shelf and no true minimum.", "top_above_the_reactants_eV": {"rev-vdW-DF2": 1.2, "r²SCAN+rVV10": 1.25, "optB88-vdW": 1.25, "RPBE": 1.36, "range": "0.16 eV, 13% of their mean size (0.05 eV without RPBE)"}, "reaction_energy_eV": {"rev-vdW-DF2": -1.25, "r²SCAN+rVV10": -1.4, "optB88-vdW": -1.17, "RPBE": -1.02, "range": "0.38 eV, 31% of their mean size (0.23 eV without RPBE)", "signs": "agree"}, "rates": {"about": "By transition-state theory, at kT/h over the highest in free energy of the top and the two sides, with no tunnelling, diffusion or count of equivalent paths. Where two fragments meet, a constant is per site, and is to be multiplied by both coverages. The adsorbate's atoms vibrate harmonically on a rigid slab, with imaginary modes and those under 50 cm⁻¹ raised to that, which understates the entropy of what is loosely bound.", "°C": [200, 300, 400], "forward": {"rev-vdW-DF2_zero_point_change_to_the_top_eV": -0.09, "rev-vdW-DF2_prefactor_over_the_top_at_300_°C_per_s": "6.5e+12", "log10_rate_constant_per_s": {"rev-vdW-DF2": [0.9, 3.0, 4.5], "r²SCAN+rVV10": [0.3, 2.6, 4.1], "optB88-vdW": [0.3, 2.6, 4.1], "RPBE": [-0.8, 1.7, 3.4], "range": [1.7, 1.3, 1.1], "range_without_RPBE": [0.6, 0.4, 0.4]}}, "backward": {"rev-vdW-DF2_zero_point_change_to_the_top_eV": -0.06, "rev-vdW-DF2_prefactor_over_the_top_at_300_°C_per_s": "1.7e+13", "log10_rate_constant_per_s": {"rev-vdW-DF2": [-12.3, -7.8, -4.6], "r²SCAN+rVV10": [-14.4, -9.5, -6.1], "optB88-vdW": [-12.0, -7.5, -4.4], "RPBE": [-11.6, -7.2, -4.1], "range": [2.8, 2.3, 2.0], "range_without_RPBE": [2.4, 2.0, 1.7]}}}, "in_rev-vdW-DF2": {"apart": {"NHN*": "N to 1 Ir (×2)", "NH*": "N to 3 Ir", "N*": "N to 3 Ir"}, "along_the_path": {"before": {"eV_against_the_top_on_the_structures_mesh": -0.77, "parting_N1–N2_Å": 1.35, "bonded": "N to 2 Ir (×2)"}, "top": {"eV_against_the_top_on_the_structures_mesh": 0.0, "parting_N1–N2_Å": 1.86, "bonded": "N to 2 Ir (×2)"}, "after": {"eV_against_the_top_on_the_structures_mesh": -2.17, "parting_N1–N2_Å": 2.92, "bonded": "N to 3 Ir (×2)"}}, "at_the_top": {"bonds_to_the_slab_Å": {"N1–Ir(s)": [1.91, 2.04], "N2–Ir(s)": [1.97, 2.04]}, "own_bonds_Å": {"N2–H3": 1.03}, "bader_charge_e": -0.89, "bader_charges_e": {"N1": -0.54, "N2": -0.78, "H3": 0.43}, "work_function_eV": {"clean": 5.75, "with_it": 5.42}, "d_band_centre_of_the_bonded_atoms_when_clean_eV": -2.13, "largest_move_of_a_slab_atom_Å": 0.18, "wavenumbers_cm-1": "559i 206 372 416 497 559 588 837 3384", "structure_Å": "N1 0.00 0.00 1.49; N2 -0.92 1.62 1.52; H3 -1.32 1.76 2.46; Ir(s) -1.53 0.23 0.16; Ir(s) 1.29 0.24 0.10; Ir(s) -0.11 2.69 0.08"}}, "run_times": ["a search for a fragment's poses with the learned potential PET-MAD (99 atoms): 151 s on 16 vCPUs (AMD EPYC).", "a search for a step's saddles with the learned potential PET-MAD (99 atoms): 615 s on 16 vCPUs (AMD EPYC).", "rev-vdW-DF2 search for a saddle and its ends in our DFT code, with the learned potential PET-MAD choosing the steps, 2 runs (99 atoms): 709 to 1,152 s each on 16 vCPUs (AMD EPYC).", "rev-vdW-DF2 relaxation of a slab in our DFT code (96 atoms): 58 s on 16 vCPUs (AMD EPYC).", "rev-vdW-DF2 single point on a slab in our DFT code, with a search for lower electronic states, 3 runs (96 to 99 atoms): 30 to 616 s each on 16 vCPUs (AMD EPYC).", "r²SCAN+rVV10 single point on a slab in our DFT code, with a search for lower electronic states, 2 runs (96 to 99 atoms): 206 to 320 s each on 16 vCPUs (AMD EPYC).", "optB88-vdW single point on a slab in our DFT code, with a search for lower electronic states, 2 runs (96 to 99 atoms): 52 to 102 s each on 16 vCPUs (AMD EPYC).", "RPBE single point on a slab in our DFT code, with a search for lower electronic states, 2 runs (96 to 99 atoms): 39 to 88 s each on 16 vCPUs (AMD EPYC).", "searches for saddles and their ends with a learned potential, and not DFT (99 atoms): 18 s on one shared H100.", "rev-vdW-DF2 force constants of an adsorbate by finite differences in our DFT code (99 atoms): 546 s on 16 vCPUs (AMD EPYC)."]}